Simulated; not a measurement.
{"formula": "Y6ScPd3", "space_group": "Cmc2_1", "property": "orbital make-up of the electronic states", "method": {"name": "r²SCAN, with Löwdin's projections of the states", "program": "our DFT code", "known_error": "In our tests on 61 crystals, our DFT code and VASP agreed within 0.05 eV on a centre and 1 point on a share nine times in ten, but another choice of orbitals often changes a share by 10 to 60% of itself, and typically moves a centre by 0.1 eV, or by 0.3 for an early metal's d and 0.7 for a metal's p."}, "notes": ["Our DFT code projects the states on free atoms' orbitals, made orthogonal by Löwdin's method, and our own script averages over energy, so counts and shares are approximate.", "A shell's centre is the mean energy of the middle 80% of its filled states, over all its element's atoms, and its marks are the means around their 10% and 90% points. Its count includes its share of the bonds, so a formally empty shell has one too.", "Energies are from the Fermi level, and states are counted down to −12 eV, or −17 for Y 4d and Sc 3d. A shell may have gaps between its marks, so its centre is a mean and needn't be a level. Weight in a distant band can pull a mark far out, and the centre too.", "Densities of states are of both spins, and are converged to about 5%, except beside narrow peaks and in dips. Those at the Fermi level are averaged over about 0.1 eV, so beside a steep edge they take in its tail.", "The rest of the states lies in shells that aren't named, such as most elements' outer s, or in no orbital, as between the atoms. Most metals' empty p shells aren't projected on, so their neighbours' counts and shares take in part of that weight.", "The d shells of Y and Sc are wide enough to take in part of the neighbours' states, so their weight in the filled states and at the Fermi level can be too high."], "caution": "The crystal's structure or ground state is in some doubt; see the notes after the results.", "structure": {"cell": {"a": 11.223, "b": 13.297, "c": 7.176}, "sites": [["Y", "4a", 0, 0.0392, 0], ["Y", "4a", 0, 0.2252, 0.3608], ["Y", "8b", 0.1654, 0.4635, 0.5226], ["Y", "8b", 0.2249, 0.1955, 0.6757], ["Sc", "4a", 0, 0.3209, 0.8976], ["Pd", "4a", 0, 0.4142, 0.2221], ["Pd", "8b", 0.1921, 0.101, 0.3059]], "relaxed_in": "r²SCAN", "starting_structure": "a calculated one from the Alexandria database"}, "values": {"filled_shells": {"Y 4d": {"electrons_per_atom": 2.0, "centre_eV": -1.54, "lower_mark_eV": -3.9, "upper_mark_eV": -0.2}, "Sc 3d": {"electrons_per_atom": 1.6, "centre_eV": -1.04, "lower_mark_eV": -3.6, "upper_mark_eV": -0.1}, "Pd 4d": {"electrons_per_atom": 9.2, "centre_eV": -3.72, "lower_mark_eV": -4.2, "upper_mark_eV": -3.2}}, "states_at_the_fermi_level_per_eV_per_atom": 0.88, "mean_states_per_eV_per_atom_in_ranges_from_the_fermi_level": {"−1.5 to 0 eV": 0.73, "−0.3 to 0 eV": 1.03, "0 to 0.3 eV": 0.92, "0 to 1.5 eV": 1.17}, "shares_at_the_fermi_level_percent": {"Y 4d": 64, "Sc 3d": 14, "Pd 4d": 4, "the rest": 18}, "states_at_the_fermi_level_per_eV_per_atom_of_its_element": {"Y 4d": 0.94, "Sc 3d": 1.19, "Pd 4d": 0.13}}, "ground_state": {"method": "r²SCAN", "program": "our DFT code", "energy_above_hull_meV_per_atom": 86, "magnetic_order": "ferromagnetic", "kind_of_order_is_decided_in_this_method": false}, "notes_on_the_results": {"notes": ["Within 1.5 eV of the Fermi level the density of states, per eV and atom and averaged over about 0.1 eV, is highest (1.61) at +1.05 eV. Within 1.5 eV of the Fermi level it is lowest (0.39) at −1.10 eV.", "The remaining notes are on the crystal's structure and ground state.", "The magnetic order is undecided, since a rougher run with opposed spins, which are slight within the atomic spheres, ended near or below parallel spins and wasn't followed up. DFT often gives a metal weak moments that the real one lacks, so this one's may not be real."]}, "run_times": {"this_property": ["Our DFT code, r²SCAN single point with density of states (20 atoms, 80 k-points, 576-point k-mesh for the density of states, spin-polarised): 13 min on 16 vCPUs (Intel Xeon)."]}}